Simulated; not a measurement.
{"material": "amorphous SiO₂/largely crystalline HfO₂ with an oxide layer of 50% Pb and 50% Ti", "family": "dipole layers between amorphous silica and largely crystalline hafnia", "design": {"dopant": "Ti", "codopant": "Pb", "share": 50}, "added_cations_1e14_per_cm2": {"Pb": 3.63, "Ti": 3.63}, "method": "Learned potentials made this structure. NEP89 quenched the two films, and PET-MAD relaxed them, and then, with every mass set to 25 u, melted the middle of the stack at 5000 K, held it at 3200 K for 4.5 ps, cooled it to 1400 K in 9 ps and then to 100 K, and relaxed it. r²SCAN at 500 eV (PAW, Γ point, dipole correction) then relaxed it for up to 12 steps, towards 0.12 eV/Å. Atoms tagged 0 stayed where the potentials put them, and those tagged 2 moved as one body. The undoped stacks' and crystalline oxides' values were calculated beforehand in the DFT code, with the same PAW files. A threshold shift is the vacuum step of a blank, which is the same stack with a layer of HfO₂, less this stack's.", "check_against_measurements": "This method missed its check: for six elements, differences between mean shifts were 0.32 V off, where 0.25 was allowed and predicting no change gives 0.44. That supports a large change's direction, and not its size. The other quantities are unchecked. No measured shift was compared for Pb. Measured with Ti alone, in other stacks: about +0.25 V for 1 nm of its oxide (Maeng et al., Applied Physics Letters 96, 082905, 2010).", "limits": "There is no silicon channel, gate metal or fixed charge, and the layer was put at the interface by hand. The potentials have no explicit long-range electrostatics. PET-MAD's energies favour large dipoles more than r²SCAN's do, so it probably exaggerates differences between layers. The slab's free faces can set its gap. The melt's height is fixed by an assumed volume for each oxide, which the added thickness mostly repeats.", "note": "This is one small glass. Its step scatters from glass to glass by 0.6 to 1.2 V, depending on the layer, so only the mean of many is a prediction. A state's shares are as the DFT code divides it among the atoms, and another division would give other shares.", "zero_of_the_shifts": "The blank only adds HfO₂ to HfO₂, which should shift nothing, yet its vacuum step lies 0.26 ± 0.05 V from that of the stack with no layer, for an unknown cause. So the zero of these shifts is unsure by about that much, and those from the blank were mostly more negative than the measured ones.", "threshold_shift_of_all_cells_V": {"mean": -0.456, "standard_error": 0.061, "cells": 127, "mean_from_the_stack_with_no_layer": -0.196}, "r2SCAN": {"vacuum_step_hafnia_less_silica_eV": -2.301, "slab_gap_eV": 2.888, "highest_filled_state_shares": {"O": 0.94, "Si": 0.03, "Hf": 0.0, "Ti": 0.0, "Pb": 0.02}, "lowest_empty_state_shares": {"O": 0.21, "Si": 0.0, "Hf": 0.05, "Ti": 0.73, "Pb": 0.01}, "threshold_shift_V": 0.683, "largest_force_left_eV_per_angstrom": 0.118, "dopants": {"Pb": {"effective_coordination_number": 3.06, "oxygen_bond_angstrom": 2.342, "share_of_its_oxygens_on_Si": 0.54, "share_of_its_oxygens_on_Hf": 0.46}, "Ti": {"effective_coordination_number": 4.54, "oxygen_bond_angstrom": 1.885, "share_of_its_oxygens_on_Si": 0.12, "share_of_its_oxygens_on_Hf": 0.71}}, "Si_O_Si_bridges": 46, "oxygens_on_one_Si": 5, "O_O_bonds": 0}, "structure_from_the_learned_potentials": {"cell_angstrom": [10.5, 10.5, 29.0], "elements": "O O O O Si O Si O O O O O Si O O Si Si Si O Si Si O O O Si O Si O O Si O O O Si O O O O O Si Si O O Si O O O O O Si Si O O O O O O Si Si O Si O O O Si Si O O Si O O Si O O Hf Hf O O O O O O O O O Hf Hf O Hf O Hf Hf Hf Hf O O Hf O Hf O O O O O O O O Hf Hf O Hf Hf Hf O O O Hf O O O O O O Hf O Hf O O O O O O Hf Hf O O O Hf O O O O Hf Hf O O Ti Ti Pb O O Pb O Ti O Pb O Ti O O Pb O O O", "tags": "10110000110111101011100100001110110111110001000101110100000011100101001011211212112221121211122221221211121222221122222121121111121221211112221211111111111111111111", "positions_angstrom": [[3.668, 8.858, 9.612], [8.443, 6.073, 7.643], [6.051, 5.042, 11.98], [5.509, 9.988, 11.906], [9.724, 2.888, 8.125], [2.887, 0.908, 7.829], [4.263, 3.494, 6.797], [10.034, 6.24, 5.634], [0.729, 8.884, 10.02], [1.982, 1.005, 12.49], [4.219, 4.968, 6.13], [9.912, 6.606, 9.942], [3.472, 1.808, 9.106], [4.641, 6.5, 10.342], [0.89, 6.08, 12.079], [7.697, 0.242, 5.654], [1.339, 2.106, 11.509], [8.454, 5.959, 6.01], [7.359, 1.206, 11.129], [1.924, 5.062, 12.716], [4.823, 6.114, 11.876], [3.634, 6.554, 7.992], [2.22, 6.694, 5.828], [10.216, 1.808, 11.465], [1.938, 1.7, 6.743], [7.77, 4.581, 5.42], [6.352, 8.117, 5.914], [4.83, 7.526, 5.77], [7.701, 5.282, 9.891], [6.044, 0.37, 10.612], [8.26, 3.489, 11.653], [3.028, 2.708, 6.041], [8.902, 8.858, 8.812], [9.054, 5.623, 9.048], [8.655, 2.882, 6.937], [8.978, 2.06, 9.302], [5.17, 7.481, 12.76], [3.504, 5.445, 12.52], [2.189, 2.006, 10.108], [8.71, 2.112, 10.896], [7.491, 9.409, 8.298], [9.236, 10.458, 5.211], [0.541, 7.594, 7.728], [8.897, 7.477, 12.82], [6.641, 9.567, 5.182], [3.904, 3.24, 8.389], [10.012, 4.357, 8.759], [6.578, 9.84, 9.531], [6.643, 8.289, 7.497], [3.482, 7.271, 9.454], [7.575, 4.942, 11.45], [6.12, 9.286, 14.462], [7.672, 0.173, 7.289], [10.149, 8.083, 12.034], [0.144, 10.117, 7.496], [0.609, 8.67, 5.327], [5.844, 3.1, 6.626], [0.024, 8.908, 8.576], [0.727, 7.261, 6.128], [7.322, 1.73, 5.102], [0.593, 7.25, 10.864], [1.61, 3.563, 12.163], [2.081, 6.848, 10.18], [1.306, 0.767, 5.571], [0.179, 10.134, 5.865], [6.129, 8.83, 12.932], [0.671, 2.4, 7.544], [8.429, 5.942, 12.4], [3.73, 6.478, 6.394], [7.495, 7.1, 5.368], [4.749, 1.21, 9.997], [7.357, 3.101, 6.009], [5.027, 5.309, 20.24], [5.029, 1.861, 20.163], [7.394, 7.104, 23.47], [1.198, 3.594, 19.792], [10.249, 5.327, 20.15], [8.542, 1.854, 23.897], [2.25, 5.387, 20.001], [8.868, 3.606, 22.084], [2.28, 1.848, 20.039], [10.348, 0.186, 18.295], [3.291, 5.351, 23.895], [0.894, 3.602, 21.892], [0.855, 8.854, 23.85], [1.224, 0.094, 19.796], [9.022, 1.804, 18.695], [8.543, 8.852, 23.898], [6.451, 3.629, 19.763], [6.142, 3.606, 21.885], [3.74, 8.848, 18.467], [3.752, 1.852, 18.516], [1.067, 7.142, 19.747], [7.394, 3.604, 23.471], [3.297, 8.858, 23.894], [6.101, 8.856, 23.839], [4.733, 8.856, 22.364], [6.79, 1.406, 15.944], [9.985, 8.855, 22.375], [3.296, 1.855, 23.894], [3.886, 0.353, 14.411], [3.613, 3.604, 22.077], [7.895, 0.147, 18.33], [7.631, 8.445, 12.483], [2.262, 8.838, 20.009], [3.618, 7.105, 22.084], [4.359, 1.984, 16.498], [4.733, 1.856, 22.364], [7.397, 0.103, 23.471], [0.852, 1.856, 23.852], [9.985, 1.856, 22.376], [2.147, 3.603, 23.474], [6.43, 0.067, 19.74], [2.494, 7.131, 18.225], [8.866, 7.108, 22.079], [6.097, 5.355, 23.842], [2.147, 7.104, 23.475], [6.144, 7.103, 21.883], [0.896, 7.107, 21.891], [0.28, 5.424, 16.749], [3.617, 0.107, 22.078], [9.978, 7.232, 18.353], [7.73, 3.34, 17.934], [2.152, 0.104, 23.476], [1.064, 7.583, 15.65], [6.357, 7.053, 19.829], [7.544, 1.899, 20.091], [10.255, 1.831, 20.299], [10.241, 8.935, 20.206], [0.849, 5.359, 23.843], [5.154, 6.984, 18.247], [8.539, 5.357, 23.894], [4.73, 5.354, 22.366], [3.679, 5.356, 18.521], [6.101, 1.857, 23.838], [5.037, 8.854, 20.173], [4.304, 8.834, 16.516], [9.218, 5.169, 18.274], [2.653, 0.114, 18.221], [8.87, 0.104, 22.085], [0.895, 0.104, 21.895], [6.144, 0.104, 21.885], [5.193, 0.051, 15.804], [9.981, 5.358, 22.37], [1.687, 5.012, 14.326], [7.559, 5.426, 19.552], [1.787, 5.952, 15.898], [9.779, 7.323, 16.176], [5.418, 6.909, 15.85], [9.093, 7.211, 14.416], [2.613, 3.586, 18.261], [2.309, 1.676, 14.667], [8.319, 6.009, 16.642], [6.113, 2.925, 16.553], [5.173, 3.682, 18.22], [8.521, 4.646, 14.801], [9.033, 8.862, 16.713], [9.141, 9.163, 18.515], [6.402, 4.206, 15.37], [10.281, 3.415, 18.314], [2.861, 9.431, 11.634], [7.572, 8.627, 19.585], [5.185, 0.123, 18.189], [3.55, 5.593, 16.437]]}, "structure_after_r2SCAN": {"cell_angstrom": [10.5, 10.5, 29.0], "elements": "O O O O Si O Si O O O O O Si O O Si Si Si O Si Si O O O Si O Si O O Si O O O Si O O O O O Si Si O O Si O O O O O Si Si O O O O O O Si Si O Si O O O Si Si O O Si O O Si O O Hf Hf O O O O O O O O O Hf Hf O Hf O Hf Hf Hf Hf O O Hf O Hf O O O O O O O O Hf Hf O Hf Hf Hf O O O Hf O O O O O O Hf O Hf O O O O O O Hf Hf O O O Hf O O O O Hf Hf O O Ti Ti Pb O O Pb O Ti O Pb O Ti O O Pb O O O", "tags": "10110000110111101011100100001110110111110001000101110100000011100101001011211212112221121211122221221211121222221122222121121111121221211112221211111111111111111111", "positions_angstrom": [[3.693, 8.858, 9.606], [8.443, 6.073, 7.643], [6.05, 5.006, 11.971], [5.53, 9.966, 11.901], [9.724, 2.888, 8.125], [2.887, 0.908, 7.829], [4.263, 3.494, 6.797], [10.034, 6.24, 5.634], [0.726, 8.864, 10.025], [1.941, 0.92, 12.478], [4.219, 4.968, 6.13], [9.904, 6.602, 9.934], [3.484, 1.799, 9.095], [4.667, 6.502, 10.33], [0.885, 5.986, 12.019], [7.697, 0.242, 5.654], [1.346, 2.045, 11.488], [8.454, 5.959, 6.01], [7.364, 1.19, 11.133], [1.944, 5.003, 12.66], [4.841, 6.095, 11.856], [3.634, 6.554, 7.992], [2.22, 6.694, 5.828], [10.216, 1.792, 11.468], [1.938, 1.7, 6.743], [7.77, 4.581, 5.42], [6.352, 8.117, 5.914], [4.83, 7.526, 5.77], [7.695, 5.261, 9.881], [6.045, 0.361, 10.607], [8.263, 3.469, 11.656], [3.028, 2.708, 6.041], [8.902, 8.857, 8.816], [9.048, 5.615, 9.04], [8.655, 2.882, 6.937], [8.983, 2.057, 9.303], [5.2, 7.449, 12.754], [3.513, 5.435, 12.495], [2.2, 1.95, 10.102], [8.712, 2.093, 10.891], [7.491, 9.409, 8.298], [9.236, 10.458, 5.211], [0.541, 7.594, 7.728], [8.914, 7.446, 12.804], [6.641, 9.567, 5.182], [3.904, 3.24, 8.389], [10.012, 4.357, 8.759], [6.582, 9.826, 9.537], [6.643, 8.289, 7.497], [3.504, 7.273, 9.442], [7.575, 4.916, 11.433], [6.15, 9.264, 14.435], [7.672, 0.173, 7.289], [10.198, 8.032, 12.06], [0.144, 10.117, 7.496], [0.609, 8.67, 5.327], [5.844, 3.1, 6.626], [0.024, 8.908, 8.576], [0.727, 7.261, 6.128], [7.322, 1.73, 5.102], [0.601, 7.218, 10.848], [1.674, 3.492, 12.138], [2.113, 6.866, 10.197], [1.306, 0.767, 5.571], [0.179, 10.134, 5.865], [6.154, 8.806, 12.901], [0.671, 2.4, 7.544], [8.423, 5.917, 12.392], [3.73, 6.478, 6.394], [7.495, 7.1, 5.368], [4.759, 1.204, 9.99], [7.357, 3.101, 6.009], [5.073, 5.255, 20.198], [5.082, 1.811, 20.115], [7.452, 7.049, 23.425], [1.242, 3.542, 19.745], [10.3, 5.271, 20.102], [8.6, 1.8, 23.853], [2.3, 5.339, 19.961], [8.926, 3.551, 22.04], [2.332, 1.798, 19.998], [10.392, 0.128, 18.257], [3.349, 5.296, 23.851], [0.952, 3.547, 21.847], [0.913, 8.799, 23.806], [1.273, 0.046, 19.752], [9.062, 1.75, 18.653], [8.601, 8.798, 23.853], [6.495, 3.578, 19.713], [6.2, 3.552, 21.84], [3.783, 8.792, 18.431], [3.795, 1.8, 18.475], [1.116, 7.089, 19.704], [7.452, 3.55, 23.427], [3.355, 8.803, 23.85], [6.159, 8.801, 23.794], [4.791, 8.802, 22.32], [6.813, 1.362, 15.895], [10.043, 8.8, 22.331], [3.354, 1.8, 23.849], [3.873, 0.288, 14.386], [3.671, 3.55, 22.032], [7.944, 0.087, 18.306], [7.66, 8.424, 12.467], [2.31, 8.792, 19.979], [3.676, 7.05, 22.04], [4.39, 1.938, 16.466], [4.791, 1.802, 22.32], [7.455, 0.048, 23.426], [0.91, 1.801, 23.808], [10.043, 1.801, 22.332], [2.205, 3.548, 23.43], [6.475, 0.009, 19.693], [2.537, 7.087, 18.196], [8.924, 7.053, 22.035], [6.155, 5.301, 23.797], [2.205, 7.05, 23.431], [6.202, 7.048, 21.838], [0.954, 7.053, 21.846], [0.322, 5.358, 16.706], [3.675, 0.052, 22.033], [10.028, 7.174, 18.312], [7.769, 3.288, 17.884], [2.21, 0.049, 23.432], [1.099, 7.51, 15.579], [6.398, 6.993, 19.783], [7.596, 1.853, 20.048], [10.306, 1.779, 20.253], [10.286, 8.883, 20.161], [0.907, 5.304, 23.798], [5.197, 6.932, 18.202], [8.597, 5.302, 23.85], [4.788, 5.299, 22.322], [3.72, 5.307, 18.477], [6.159, 1.803, 23.794], [5.09, 8.798, 20.132], [4.338, 8.786, 16.477], [9.255, 5.109, 18.228], [2.695, 0.058, 18.185], [8.928, 0.05, 22.04], [0.953, 0.049, 21.851], [6.202, 0.049, 21.84], [5.204, 0.012, 15.756], [10.039, 5.303, 22.326], [1.711, 4.932, 14.275], [7.601, 5.375, 19.504], [1.816, 5.873, 15.831], [9.822, 7.263, 16.136], [5.453, 6.867, 15.786], [9.104, 7.161, 14.399], [2.66, 3.538, 18.228], [2.262, 1.574, 14.615], [8.371, 5.956, 16.601], [6.145, 2.887, 16.499], [5.214, 3.633, 18.178], [8.565, 4.596, 14.728], [9.102, 8.817, 16.675], [9.188, 9.1, 18.478], [6.442, 4.179, 15.334], [10.325, 3.359, 18.268], [2.85, 9.354, 11.611], [7.614, 8.551, 19.519], [5.231, 0.072, 18.147], [3.577, 5.555, 16.398]]}, "run_times": ["melt and quench of 2 cells with the learned potential PET-MAD, 64 runs (164 atoms): 3,334 to 6,077 s each on 4 vCPUs (AMD EPYC).", "r²SCAN relaxation, 127 runs (164 atoms): 115 to 1,108 s each on 16 vCPUs (AMD EPYC, Intel Xeon).", "HSE06 single point, 4 runs (164 atoms): 477 to 693 s each on 16 vCPUs (AMD EPYC)."]}